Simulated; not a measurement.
{"formula": "V2O3F", "space_group": "Imma", "property": "a calculation that gave no result", "of": {"calculation": "magnetocrystalline anisotropy", "settings": {"functional": "r2SCAN", "self-consistent": false}}, "method": {"name": "magnetocrystalline anisotropy, for the crystal as relaxed in r²SCAN+U (U = 1 eV on V)", "program": "dft"}, "notes": ["The remaining notes are on the crystal's structure and ground state.", "In our tests on oxides, the gap in r²SCAN with a U missed measured ones by 0.5 eV on average, and was about as often too wide as too narrow.", "r²SCAN+U can choose the wrong magnetic order, or give one to a crystal that really has none."], "structure": {"cell": {"a": 5.929, "b": 6.29, "c": 6.759}, "sites": [["V", "4c", 0.25, 0.25, 0.25], ["V", "4e", 0, 0.25, 0.7044], ["O", "4e", 0, 0.25, 0.4443], ["O", "8g", 0.25, 0.5566, 0.25], ["F", "4e", 0, 0.25, 0.0477]], "relaxed_in": "r²SCAN+U (U = 1 eV on V)", "starting_structure": "a calculated one from the Materials Project"}, "ground_state": {"method": "r²SCAN+U", "program": "dft", "energy_above_hull_meV_per_atom": 0, "magnetic_order": "ferromagnetic"}, "notes_on_the_results": {"notes": ["The anisotropy is not settled, since the spins' response to spin–orbit coupling comes out unstable. An unstable response may be the method's fault, or the calculated collinear order may be no minimum.", "The remaining notes are on the crystal's structure and ground state.", "The gap depends on the magnetic order: on the k-points of the final runs in r²SCAN+U, an order with opposed spins at +1.6 meV per V has a gap about 0.8 eV wider than the given order's."]}, "run_times": {"this_calculation": ["r²SCAN single point with force-theorem magnetic anisotropy, stopped by an error, 3 runs (12 atoms, 5×5×5 k-mesh, spin-polarised): 17 to 39 s each on 16 vCPUs (AMD EPYC), summing to 76 s."]}}